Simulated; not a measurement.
{"formula": "CdScInCl6", "space_group": "P312", "property": "spin–orbit splittings at the band edges", "method": {"name": "r²SCAN with spin–orbit coupling", "program": "dft", "known_error": "In our tests on 11 semiconductors with no atom heavier than tellurium, r²SCAN's split-off energies were typically 5% under the measured ones (in Carrier and Wei, arXiv:cond-mat/0403409), while its gaps are usually too narrow, and its spin splittings have had only one test against measurement (Sakano et al., arXiv:1205.3005)."}, "notes": ["The bands, and so the gap, were made self-consistent with spin–orbit coupling, with no atom moved.", "The remaining notes are on the crystal's structure and ground state.", "The gap of a halide in r²SCAN+rVV10 is typically 25 to 35% too narrow, by our tests."], "structure": {"cell": {"a": 6.679, "c": 6.644}, "sites": [["Cd", "1a", 0, 0, 0], ["Sc", "1c", "1/3", "2/3", 0], ["In", "1f", "2/3", "1/3", 0.5], ["Cl", "6l", 0.0486, 0.3479, 0.2204]], "relaxed_in": "r²SCAN+rVV10", "starting_structure": "a calculated one from the Alexandria database"}, "values": {"r²SCAN_gap_without_the_coupling_eV": 2.57, "r²SCAN_gap_with_the_coupling_eV": 2.56, "valence_top_at": "A", "conduction_bottom_at": "A", "valence_spin_splitting_meV": 0, "valence_spin_splitting_coefficient_α_eV_Å": "under 0.05", "conduction_spin_splitting_meV": 0, "conduction_spin_splitting_coefficient_α_eV_Å": "under 0.05"}, "ground_state": {"method": "r²SCAN+rVV10", "program": "dft", "energy_above_hull_meV_per_atom": 27, "magnetic_order": "none"}, "notes_on_the_results": {"notes": ["Without the coupling, the conduction edge at A has three levels within 282 meV. With it, the second pair of levels there lies 280 meV higher than the first, and the third 282 meV higher. The closest fit to one threefold level has a split-off energy of 3.2 meV. That doesn't count as a value, since unrelated levels can fit so small an energy by chance.", "Without the coupling, the valence edge isn't a threefold level that lies clear of the other bands, so it gets no split-off energy.", "Spins at the valence edge: the band's two branches lie within 1 meV of each other. Near A they have no splitting that is linear in k, or one with a coefficient under 0.05 eV Å. The fit gives about 0.026, which is too small to be resolved here.", "Spins at the conduction edge: the band's two branches lie within 1 meV of each other. Near A they have no splitting that is linear in k, or one with a coefficient under 0.05 eV Å. The fit gives about 0.010, which is too small to be resolved here."]}, "run_times": {"this_property": ["r²SCAN single point, 2 runs (9 atoms): 7 s (4×4×4 k-mesh) and 20 s (192 k-points) on 4 vCPUs (Intel Xeon).", "r²SCAN single point with band energies, 2 runs (9 atoms, 4×4×4 k-mesh): 16 s (bands at 11 k-points) and 21 s (bands at 48 k-points) on 4 vCPUs (Intel Xeon).", "r²SCAN+SOC single point with band energies (9 atoms, 4×4×4 k-mesh, with a search for the band edges over many further k-points): 41 s on 16 vCPUs (Intel Xeon).", "Together these used 15 vCPU-minutes."]}}